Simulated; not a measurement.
{"formula": "Sr5Rh14B10", "space_group": "Fmmm", "property": "Bader charges", "method": {"name": "r²SCAN, with Bader's analysis of the density", "program": "our DFT code", "known_error": "In our tests on over 100 crystals, our DFT code's and VASP's mean charges of an element differed by 0.01 e in the median, and by about 0.3 e at most, in perchlorates, where our DFT code's match a calculation with all the electrons."}, "notes": ["Sites are numbered by element in the order of the structure's list, and are given only where an element's atoms differ by 0.05 e or more.", "A Bader charge is not an oxidation state: in a salt it's usually smaller, and in an alloy it also counts how the atoms share the space.", "Our own script averages the atoms' charges, and gives any maximum of the density on a bond between two like atoms of a non-metal or metalloid to those atoms.", "Electrons between the atoms, as in an electride, count as an atom's unless the density has a maximum there."], "structure": {"cell": {"a": 5.607, "b": 9.872, "c": 28.833}, "sites": [["Sr", "4a", 0, 0, 0], ["Sr", "8i", 0, 0, 0.1044], ["Sr", "8i", 0, 0, 0.2111], ["Rh", "8f", 0.25, 0.25, 0.25], ["Rh", "8i", 0, 0, 0.3474], ["Rh", "8i", 0, 0, 0.4495], ["Rh", "16j", 0.25, 0.25, 0.0507], ["Rh", "16j", 0.25, 0.25, 0.1515], ["B", "8h", 0, 0.3339, 0], ["B", "16m", 0, 0.1653, 0.3989], ["B", "16m", 0, 0.1659, 0.2983]], "relaxed_in": "r²SCAN", "starting_structure": "a measured one from the Crystallography Open Database"}, "values": {"mean_charges_e": {"Sr": 1.35, "Rh": -0.41, "B": -0.1}, "charges_of_unlike_sites_e": {"Rh1": -0.5, "Rh2": -0.47, "Rh3": -0.39, "Rh4": -0.37, "Rh5": -0.37}, "mean_basin_volumes_Å3": {"Sr": 16.0, "Rh": 16.8, "B": 8.4}}, "ground_state": {"method": "r²SCAN", "program": "our DFT code", "energy_above_hull_meV_per_atom": 0, "magnetic_order": "none"}, "run_times": {"this_property": ["Our DFT code, r²SCAN single point with Bader charges (29 atoms, 225 k-points): 38 s on 16 vCPUs (AMD EPYC)."]}}